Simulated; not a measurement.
{"formula": "Fr2KScF6", "space_group": "Fm-3m", "property": "band gap", "method": {"name": "HSE06, without phonons or spin–orbit coupling, but for the values that name the coupling", "program": "dft"}, "notes": ["HSE06's band edges were sought on its k-mesh, at points where the ground state's bands lie at or near their edges, and where its own levels pointed to a narrower gap. So a place that symmetry doesn't fix is usually taken from those bands, and is only rough.", "The change that spin–orbit coupling makes to the gap is from HSE06 made self-consistent with it.", "Coordinates of k are in the reciprocal axes of the conventional cell.", "The remaining notes are on the crystal's structure and ground state.", "Nearly all the compounds of Fr from which the hull is built are copies of like elements' compounds, so a missing competing phase is likelier than usual."], "structure": {"cell": {"a": 9.265}, "sites": [["Fr", "8c", 0.25, 0.25, 0.25], ["K", "4a", 0, 0, 0], ["Sc", "4b", 0.5, 0.5, 0.5], ["F", "24e", 0.2813, 0, 0]], "relaxed_in": "r²SCAN", "starting_structure": "a guess, made by putting other elements into another crystal's structure, with its cell estimated from like compounds, by learned potentials and a fit to DFT's volumes"}, "values": {"band_gap_eV": 8.62, "gap_type": "indirect", "valence_top_at": "near k = (0.57, 0.57, 0)", "conduction_bottom_at": "Γ", "least_direct_gap_eV": 8.69, "least_direct_gap_at": "Γ", "band_gap_with_spin_orbit_eV": 8.29, "gap_type_with_spin_orbit": "direct, or nearly so", "least_direct_gap_with_spin_orbit_eV": 8.29}, "ground_state": {"method": "r²SCAN", "program": "dft", "energy_above_hull_meV_per_atom": 0, "band_gap_eV": 7.49, "band_gap_with_spin_orbit_eV": 7.32, "magnetic_order": "none"}, "notes_on_the_results": {"on_the_method": {"known_error": "In our tests on 19 halides to which it gave over 6 eV, HSE06 was 2 eV narrower than the measured gap on average."}}, "run_times": {"this_property": ["HSE06 single point with band energies, 2 runs (10 atoms): 8 s (16 k-points, bands at 2 k-points) and 15 s (3×3×3 k-mesh, bands at 4 k-points) on 16 vCPUs (Intel Xeon).", "HSE06+SOC single point with band energies (10 atoms, 16 k-points, bands at 2 k-points): 71 s on 32 vCPUs (AMD EPYC).", "Together these used 44 vCPU-minutes."]}}